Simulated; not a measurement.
{"formula": "C", "space_group": "P6_3/mmc", "property": "relaxed structure and ground state", "method": {"name": "optB86b-vdW", "program": "VASP 6.6.1", "in_general": "The crystal is relaxed with density functional theory in VASP, a plane-wave PAW code, using optB86b-vdW, a nonlocal van der Waals functional, with spin. DFT starts from a learned potential's guess (PET-MAD or PET-OMat) where that lies near the starting structure, and from the starting structure too where the guess goes far. A few collinear magnetic orders are tried wherever a moment survives, and the relaxation keeps the starting symmetry unless such an order lowers it. All this is at 0 K, for perfectly ordered crystals, without zero-point energy, spin–orbit coupling or a Hubbard U. VASP gives the energies, forces and stresses, and our own optimiser moves the atoms and the cell, with the stress corrected for the finite cutoff."}, "structure": {"cell": {"a": 2.467, "c": 6.64}, "sites": [["C", "2b", 0, 0, 0.25], ["C", "2c", "1/3", "2/3", 0.25]], "relaxed_in": "optB86b-vdW", "starting_structure": "a measured one from the Crystallography Open Database", "before_relaxation": {"space_group": "P6_3/mmc", "cell": {"a": 2.464, "c": 6.711}, "sites": [["C", "2b", 0, 0, 0.25], ["C", "2c", "1/3", "2/3", 0.25]]}}, "values": {"volume_Å3_per_atom": 8.75, "density_g_per_cm3": 2.28, "formation_energy_eV_per_atom": 0.0, "band_gap_eV": 0.0, "magnetic_order": "none"}, "measured": ["Measured at an unlisted temperature: a = 2.464 Å and c = 6.711 Å (Trucano and Chen, Nature, 1975; COD 9011577). The relaxed volume is 0.8% smaller."], "notes_on_the_results": {"notes": ["Relaxed C: space group P6_3/mmc, 4 atoms in the primitive cell, 8.75 Å³ per atom, 2.28 g/cm³", "Neighbours: C1 has 3 C at 1.42 Å. C2 has 3 C at 1.42 Å.", "The strongest bonds, judged by their lengths, form layers, and the shortest contact between those is C–C at 3.32 Å.", "DFT ends in this structure both from the starting structure and from a learned potential's guess.", "Formation energy: 0.000 eV per atom, from graphite (space group P6_3/mmc).", "Magnetism: no moments survive from a start with parallel spins.", "Band gap (optB86b-vdW): none, as the valence and conduction bands overlap, by at least 0.03 eV. The density of states at the Fermi level, averaged over about 0.1 eV, is under 0.02 per eV per atom."]}, "run_times": {"this_calculation": ["VASP, optB86b-vdW single point, 2 runs (4 atoms, 192 k-points, spin-polarised, light settings): 10 to 14 s each on 16 vCPUs.", "The learned potential PET-OMat, finite-difference Hessian to precondition DFT's relaxation, 5 runs (4 atoms): 10 to 12 s each on 4 vCPUs (AMD EPYC), summing to 52 s.", "VASP, optB86b-vdW relaxation, 5 runs (4 atoms): from 17 s (147 k-points, 3 steps) to 47 s (3,872 k-points, 3 steps) on 16 vCPUs, summing to 2.5 min.", "VASP, optB86b-vdW single point with band energies (4 atoms, 845 k-points, bands at 1,042 k-points): 37 s on 16 vCPUs (AMD EPYC).", "Together these used 59 vCPU-minutes."]}}